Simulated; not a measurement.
{"formula": "C18H15CrNO3", "space_group": "P-1", "property": "orbital make-up of the electronic states", "method": {"name": "r²SCAN+rVV10, with Löwdin's projections of the states", "program": "our DFT code", "known_error": "In our tests on 61 crystals, our DFT code and VASP agreed within 0.05 eV on a centre and 1 point on a share nine times in ten, but another choice of orbitals often changes a share by 10 to 60% of itself, and typically moves a centre by 0.1 eV, or by 0.3 for an early metal's d and 0.7 for a metal's p."}, "notes": ["Our DFT code projects the states on free atoms' orbitals, made orthogonal by Löwdin's method, and our own script averages over energy, so counts and shares are approximate.", "A shell's centre is the mean energy of the middle 80% of its filled states, over all its element's atoms, and its marks are the means around their 10% and 90% points. Its count includes its share of the bonds, so a formally empty shell has one too.", "Energies are from the valence-band top, and states are counted down to −12 eV. A shell may have gaps between its marks, so its centre is a mean and needn't be a level. Weight in a distant band can pull a mark far out, and the centre too.", "The shares of the highest filled and the lowest empty state are means over any states that are degenerate with them. Those within 0.3 eV can differ, since a flatter band nearby can outweigh that state.", "The rest of the states lies in shells that aren't named, such as most elements' outer s, or in no orbital, as between the atoms. Most metals' empty p shells aren't projected on, so their neighbours' counts and shares take in part of that weight.", "The remaining notes are on the crystal's structure and ground state.", "In a crystal of molecules, the gap in r²SCAN+rVV10 was typically 35 to 45% narrower than by G₀W₀ in our tests."], "caution": "Some of these results are doubtful; see the notes after them.", "values": {"filled_shells": {"N 2p": {"electrons_per_atom": 3.6, "centre_eV": -3.9, "lower_mark_eV": -10.0, "upper_mark_eV": -1.2}, "H 1s": {"electrons_per_atom": 0.7, "centre_eV": -6.07, "lower_mark_eV": -10.1, "upper_mark_eV": -3.2}, "Cr 3d": {"electrons_per_atom": 5.3, "centre_eV": -1.32, "lower_mark_eV": -5.8, "upper_mark_eV": 0.0}, "C 2p": {"electrons_per_atom": 2.7, "centre_eV": -5.27, "lower_mark_eV": -9.5, "upper_mark_eV": -1.8}, "O 2p": {"electrons_per_atom": 4.5, "centre_eV": -5.95, "lower_mark_eV": -8.7, "upper_mark_eV": -2.7}}, "shares_within_0.3_eV_of_the_valence_band_top_percent": {"Cr 3d": 58, "C 2p": 21, "O 2p": 19, "the rest": 2}, "shares_within_0.3_eV_of_the_conduction_band_bottom_percent": {"C 2p": 76, "N 2p": 12, "Cr 3d": 2, "O 2p": 2, "H 1s": 1, "the rest": 7}, "shares_of_the_highest_filled_state_percent": {"Cr 3d": 57, "C 2p": 23, "O 2p": 18, "the rest": 2}, "shares_of_the_lowest_empty_state_percent": {"C 2p": 79, "N 2p": 10, "O 2p": 2, "Cr 3d": 1, "H 1s": 1, "the rest": 6}}, "structure": {"cell": {"a": 7.853, "b": 10.054, "c": 10.762, "alpha": 92.39, "beta": 110.73, "gamma": 107.06}, "sites": [["N", "2i", 0.0404, 0.3791, 0.2054], ["H", "2i", 0.0699, 0.9368, 0.4097], ["H", "2i", 0.0721, 0.1541, 1.0163], ["H", "2i", 0.1019, 0.6754, 0.0205], ["H", "2i", 0.0969, 0.0255, 0.8231], ["H", "2i", 0.117, 0.8557, 0.6132], ["H", "2i", 0.1569, 0.3247, 0.576], ["H", "2i", 0.1826, 0.8096, 0.8476], ["H", "2i", 0.2481, 0.7647, 0.449], ["H", "2i", 0.2201, 0.5085, 0.0619], ["H", "2i", 0.2597, 0.559, 0.7944], ["H", "2i", 0.2844, 0.3914, 0.8501], ["H", "2i", 0.35, 0.5381, 0.519], ["H", "2i", 0.4333, 0.6547, 0.3543], ["H", "2i", 0.4261, 0.6616, 0.1187], ["H", "2i", 0.4201, 0.3746, 0.2122], ["Cr", "2i", 0.292, 0.9383, 0.2351], ["C", "2i", 0.0058, 0.1729, 0.9147], ["C", "2i", 0.0201, 0.1004, 0.8066], ["C", "2i", 0.0285, 0.7603, 0.6321], ["C", "2i", 0.0636, 0.7353, 0.7633], ["C", "2i", 0.0733, 0.8768, 0.3253], ["C", "2i", 0.0955, 0.7295, 0.1069], ["C", "2i", 0.1221, 0.3393, 0.4718], ["C", "2i", 0.1744, 0.7801, 0.3476], ["C", "2i", 0.1859, 0.4744, 0.3056], ["C", "2i", 0.1878, 0.7059, 0.238], ["C", "2i", 0.2308, 0.4587, 0.4404], ["C", "2i", 0.3004, 0.6036, 0.2661], ["C", "2i", 0.359, 0.0306, 0.1084], ["C", "2i", 0.3459, 0.4902, 0.82], ["C", "2i", 0.3534, 0.5651, 0.1482], ["C", "2i", 0.3786, 0.1107, 0.3365], ["C", "2i", 0.468, 0.075, 0.6944], ["C", "2i", 0.4789, 0.4748, 0.1829], ["O", "2i", 0.3164, 0.0875, 0.6493], ["O", "2i", 0.4058, 0.0954, 0.0324], ["O", "2i", 0.434, 0.2221, 0.4]], "relaxed_in": "r²SCAN+rVV10", "starting_structure": "a measured one from the Crystallography Open Database"}, "ground_state": {"method": "r²SCAN+rVV10", "program": "our DFT code", "energy_above_hull_meV_per_atom": 273, "magnetic_order": "none"}, "notes_on_the_results": {"notes": ["What a shell has below the lowest energy that is counted, as in the 2s bands of N, O and F, is left out, so its count can be short. That limit may run through a band here, so the marks and centres of H 1s may depend on it.", "The remaining notes are on the crystal's structure and ground state.", "Its volume ends 5% smaller than in the measured structure from which it began. The calculation leaves out thermal and zero-point expansion."]}, "run_times": {"this_property": ["Our DFT code, r²SCAN+rVV10 single point with density of states (76 atoms, 36 k-points, 288-point k-mesh for the density of states): 2.9 min on 16 vCPUs (AMD EPYC)."]}}